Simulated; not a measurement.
{"formula": "CrPS4", "space_group": "P-1", "property": "orbital make-up of the electronic states", "method": {"name": "r²SCAN+rVV10, with Löwdin's projections of the states", "program": "our DFT code", "known_error": "In our tests on 61 crystals, our DFT code and VASP agreed within 0.05 eV on a centre and 1 point on a share nine times in ten, but another choice of orbitals often changes a share by 10 to 60% of itself, and typically moves a centre by 0.1 eV, or by 0.3 for an early metal's d and 0.7 for a metal's p."}, "notes": ["Our DFT code projects the states on free atoms' orbitals, made orthogonal by Löwdin's method, and our own script averages over energy, so counts and shares are approximate.", "A shell's centre is the mean energy of the middle 80% of its filled states, over all its element's atoms, and its marks are the means around their 10% and 90% points. Its count includes its share of the bonds, so a formally empty shell has one too.", "Energies are from the valence-band top, and states are counted down to −17 eV. A shell may have gaps between its marks, so its centre is a mean and needn't be a level. Weight in a distant band can pull a mark far out, and the centre too.", "The shares of the highest filled and the lowest empty state are means over any states that are degenerate with them. Those within 0.3 eV can differ, since a flatter band nearby can outweigh that state.", "The rest of the states lies in shells that aren't named, such as most elements' outer s, or in no orbital, as between the atoms. Most metals' empty p shells aren't projected on, so their neighbours' counts and shares take in part of that weight.", "The remaining notes are on the crystal's structure and ground state.", "Without a U, the gap in r²SCAN+rVV10 of a compound with moments on an open d shell can be several times too narrow.", "r²SCAN+rVV10 can choose the wrong magnetic order, or give one to a crystal that really has none."], "values": {"filled_shells": {"Cr 3d": {"electrons_per_atom": 4.7, "centre_eV": -2.08, "lower_mark_eV": -5.2, "upper_mark_eV": -0.7}, "P 3p": {"electrons_per_atom": 2.8, "centre_eV": null, "lower_mark_eV": null, "upper_mark_eV": -4.0}, "S 3p": {"electrons_per_atom": 4.5, "centre_eV": -2.94, "lower_mark_eV": -6.2, "upper_mark_eV": -0.8}}, "shares_within_0.3_eV_of_the_valence_band_top_percent": {"S 3p": 75, "Cr 3d": 22, "P 3p": 1, "the rest": 3}, "shares_within_0.3_eV_of_the_conduction_band_bottom_percent": {"Cr 3d": 53, "S 3p": 36, "P 3p": 2, "the rest": 10}, "shares_of_the_highest_filled_state_percent": {"S 3p": 77, "Cr 3d": 20, "P 3p": 1, "the rest": 3}, "shares_of_the_lowest_empty_state_percent": {"Cr 3d": 50, "S 3p": 36, "P 3p": 1, "the rest": 12}}, "structure": {"cell": {"a": 5.846, "b": 6.639, "c": 6.848, "alpha": 85.11, "beta": 80.77, "gamma": 89.89}, "sites": [["Cr", "2i", 0.2273, 0.3811, 0.1218], ["P", "2i", 0.2915, 0.7191, 0.7781], ["S", "2i", 0.0601, 0.7358, 0.5916], ["S", "2i", 0.0755, 0.7237, 0.0529], ["S", "2i", 0.4375, 0.0917, 0.247], ["S", "2i", 0.4524, 0.4377, 0.7838]], "relaxed_in": "r²SCAN+rVV10", "starting_structure": "a calculated one from the Alexandria database"}, "ground_state": {"method": "r²SCAN+rVV10", "program": "our DFT code", "energy_above_hull_meV_per_atom": 48, "magnetic_order": "antiferromagnetic"}, "notes_on_the_results": {"notes": ["Part of P 3p lies far down, among the s bands, which pull its lower mark down to −13.6 eV, and can pull its centre too, which comes out at −8.10 eV, so neither is given as a value.", "The remaining notes are on the crystal's structure and ground state.", "The crystal lies 48 meV per atom above another structure of this formula, in space group C2/m."]}, "run_times": {"this_property": ["Our DFT code, r²SCAN+rVV10 single point with density of states (24 atoms, 60 k-points, 450-point k-mesh for the density of states, spin-polarised): 2.0 min on 16 vCPUs (AMD EPYC)."]}}